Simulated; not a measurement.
{"formula": "TlBiW2O8", "space_group": "C2/c", "property": "Bader charges", "method": {"name": "r²SCAN, with Bader's analysis of the density", "program": "our DFT code", "known_error": "In our tests on over 100 crystals, our DFT code's and VASP's mean charges of an element differed by 0.01 e in the median, and by about 0.3 e at most, in perchlorates, where our DFT code's match a calculation with all the electrons."}, "notes": ["Sites are numbered by element in the order of the structure's list, and are given only where an element's atoms differ by 0.05 e or more.", "A Bader charge is not an oxidation state: in a salt it's usually smaller, and in an alloy it also counts how the atoms share the space.", "Our own script averages the atoms' charges, and gives any maximum of the density on a bond between two like atoms of a non-metal or metalloid to those atoms.", "The values leave out spin–orbit coupling.", "The remaining notes are on the crystal's structure and ground state.", "With spin–orbit coupling a gap in r²SCAN is usually too narrow, so it needn't be nearer the real one than the gap without."], "structure": {"cell": {"a": 10.852, "b": 10.708, "c": 7.619, "beta": 130.9}, "sites": [["Tl", "4e", 0, 0.2087, 0.25], ["Bi", "4e", 0, 0.7779, 0.25], ["W", "8f", 0.194, 0.4993, 0.7315], ["O", "8f", 0.0218, 0.3948, 0.9737], ["O", "8f", 0.1317, 0.0803, 0.6904], ["O", "8f", 0.1889, 0.4323, 0.4404], ["O", "8f", 0.2256, 0.1545, 0.1348]], "relaxed_in": "r²SCAN", "starting_structure": "a calculated one from the Materials Project"}, "values": {"mean_charges_e": {"Tl": 0.86, "Bi": 2.14, "W": 3.07, "O": -1.14}, "charges_of_unlike_sites_e": {"O1": -1.22, "O2": -1.1, "O3": -1.11, "O4": -1.14}, "mean_basin_volumes_Å3": {"Tl": 26.2, "Bi": 16.6, "W": 9.2, "O": 13.3}}, "ground_state": {"method": "r²SCAN", "program": "our DFT code", "energy_above_hull_meV_per_atom": 0, "magnetic_order": "none"}, "notes_on_the_results": {"notes": ["The remaining notes are on the crystal's structure and ground state.", "Without spin–orbit coupling, a wide gap in r²SCAN of an oxide of Bi is typically within about 10% of the measured edge of absorption."]}, "run_times": {"this_property": ["Our DFT code, r²SCAN single point with Bader charges (24 atoms, 5×5×5 k-mesh): 11 s on 16 vCPUs (AMD EPYC)."]}}